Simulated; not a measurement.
{"what": "The least recoil energy that knocks SiHCl off a surface, as in sputtering and in the ion step of plasma atomic layer etching", "surface": "Si₀.₅Ge₀.₅(100)-(2×1), with one H on each dimer atom, then modified (added HCl: 4 in the cell, or 3.3 per nm²)", "kick": "It's given to the group SiHCl, led by its Si, along the outward normal. All its atoms get the same velocity, whereas a real collision usually hits one. Of a recoil of the Si alone, only 44% would be the motion of the group as a whole, so its threshold could be quite different.", "series": "Other records change the material, its ending, the modifier, its coverage, the kicked atoms or the angle.", "method": "Born–Oppenheimer molecular dynamics in plane-wave PAW DFT, with r²SCAN in VASP, a cutoff of 400 eV and no dipole correction. It has a shifted 2×2 mesh, Gaussian smearing of 0.08 eV, whose free energy it follows, and the PAW files Cl, Ge, H and Si.", "search": "The kicked atoms are given one common velocity, and the rest start still, at 0 K. Velocity Verlet moves them on VASP's forces, with no thermostat and a time step that keeps each move under about 0.1 Å. As bonds stretch, the electrons are solved again from spin-polarised starts, and a lower state is taken. A trial near the threshold then goes back to about where that state became the lower. The energy that it still gains is added to the outward motion of the kicked atoms and their ligands. A trial ends once the leading atom has turned back, or has come clear, with whatever it carries, by 2.5 Å more than the covalent radii's sum and at least 4 Å, or by 0.8 Å less once it's over the whole slab and pulled by under 0.2 eV/Å. One that does neither in 1.6 ps or 700 steps, or that nears the slab's next image, counts as not leaving. One that is clear counts as leaving if it has energy to spare. That is its kinetic energy along the normal, less the binding that remains and the numerical drift of the total energy, of which a hot molecule, or one with atoms that weren't kicked, is charged only its rise's share. The binding comes from the slab and the fragment calculated apart, each neutral and as it stands. Kicks are tried until one that takes it off and one that doesn't lie within 6%. That assumes that a stronger kick never does less, which can fail where the atom runs into others or can take them with it. Where that seemed likely, a weaker kick was tried too.", "limits": "This is one site and one direction, and counts only the first flight. What leaves is taken to be neutral, and the electrons stay in their lowest state that was found. Their total spin is free to change, which a real flight may be too quick for, and would then cost more. There are no vibrations, which would spread the threshold, and no spin–orbit coupling, which would lower it for a heavy open-shell atom. It isn't the ion energy at which sputtering begins, since an ion passes on only part of its energy, and that has to be turned outwards.", "check_against_measurements": "Three thresholds in r²SCAN were checked against electron-beam damage. A threshold's largest part is the energy to free an atom, which was checked by 24 elements' cohesive energies, without zero-point or spin–orbit terms. In r²SCAN those are a mean of 0.36 eV (6%) off, and the differences between elements 0.51 eV (25%), of which 94% have the right sign. The three thresholds meet the marks that were set beforehand, and those differences miss theirs, of 20%. Neither check has a surface of this sort, so it's unchecked.", "slab": "Cl₄Ge₂₈H₂₈Si₂₈, over 122 Å². The slab was cut from the bulk crystal, with 7 atomic layers and an H-capped back. The lowest 2 layers and their H are held. Of the surface before its modification: The alloy is one random arrangement, with each layer half Ge and every dimer Si–Ge, whereas Ge gathers at a real face. The modified layer is the lowest, in r²SCAN+rVV10 in our DFT code, of those that learned potentials proposed after 6,231 trial structures. A plasma leaves a layer that is less ordered, and often thicker. Its lattice is r²SCAN+rVV10's, from our DFT code. Its free atoms were relaxed in r²SCAN in VASP, to a largest force of 0.04 eV/Å.", "threshold_in_r²SCAN": {"eV": 5.8, "between_eV": [5.643, 5.953], "found": "as the middle of those two kicks, to within 2.7%", "the_Si_leaves_just_above_it_as": "SiHCl", "ratio_to_the_frozen_removal_energy": 1.44}, "the_kicked_atoms": {"about": "In r²SCAN, before the kick. Bonds are judged by distance, up to 1.25 times the covalent radii's sum, but none is counted between a compound's cations, and only one for an H on a non-metal. Bader's charges scatter by about 0.1 e between like atoms, and divide a bond between the host's own atoms unreliably.", "kicked_mass_Da": 64.5, "depth_of_the_Si_under_the_highest_atom_Å": 3.49, "bonds_to_the_rest_Å": {"Si–Ge": [2.35, 2.36]}, "bonds_within_the_group_Å": {"Si–H": [1.49], "Si–Cl": [2.06]}, "Bader_charges_e": {"the_kicked_Si": 1.53, "the_whole_group": 0.16, "mean_of_the_atoms_that_hold_it": {"Ge": -0.24}}, "the_slab's_gap_on_these_k_points_eV": 1.85}, "frozen_removal_energy": {"about": "The energy to take the kicked atoms far away with every atom frozen, theirs and the slab's, as single points on the r²SCAN structure. The slab and the free atoms are each neutral, and each the lowest that a few starting spins led to. The other methods start from r²SCAN's electronic states, and only rVV10 has long-range dispersion. Nothing relaxes, so it's more than a desorption energy.", "eV": {"r²SCAN": 4.04, "r²SCAN+rVV10": 4.34, "PBEsol": 3.95, "RPBE": 2.94, "HSE06": 3.93}, "the_methods": "agree that it costs energy", "spread_eV": 1.4, "spread_%_of_r²SCAN's": 34.7, "moments_in_r²SCAN_μB": {"free SiHCl": 0, "the slab that is left": 0.0}}, "trials_in_r²SCAN": [{"kick_eV": 5.643, "outcome": "the Si turned back", "after_fs": 1011, "steps_calculated": 572, "highest_rise_of_the_group's_centre_Å": 3.4, "drift_of_the_total_energy_%_of_the_kick": 3.5}, {"kick_eV": 5.953, "outcome": "SiHCl leaves", "after_fs": 257, "steps_calculated": 143, "highest_rise_of_the_group's_centre_Å": 3.64, "kinetic_energy_along_the_normal_eV": 0.34, "binding_that_remains_eV": 0.06, "spare_eV": 0.28, "drift_of_the_total_energy_%_of_the_kick": 0.8}], "the_slowest_flight_that_left": {"about": "In r²SCAN, after the kick of 5.953 eV. The rise, the kinetic energy and the pull are along the normal, for the centre of mass of the kicked atoms with any ligands that hung on them, less any that have broken away. Their moment is that within the PAW spheres, which hold only part of it.", "columns": ["fs", "rise_Å", "kinetic_energy_eV", "the_cell's_potential_energy_eV", "pull_back_eV_per_Å", "moment_μB"], "rows": [[13.74, 0.56, 4.9, 0.99, 3.3, 0.0], [26.93, 1.02, 3.18, 2.37, 3.98, 0.0], [46.73, 1.51, 1.28, 3.72, 3.49, 0.0], [86.33, 2.01, 0.28, 4.34, 0.22, 0.0], [144.73, 2.52, 0.26, 4.88, -0.23, 0.0], [197.07, 3.02, 0.34, 3.94, -0.08, 0.0], [244.0, 3.5, 0.35, 3.8, 0.04, 0.0]], "hardest_pull_eV_per_Å": 3.98, "at_a_rise_of_Å": 1.02, "as_SiHCl_comes_clear": {"angle_from_the_normal_deg": 25, "kinetic_energy_of_its_sideways_motion_eV": 0.07, "kinetic_energy_of_its_rotation_and_vibration_eV": 0.39, "kinetic_energy_of_the_slab_eV": 1.21, "largest_move_of_an_atom_of_the_slab_Å": 0.94}}, "tests_of_the_method": {"The frozen removal energy in r²SCAN on a Γ-centred 3×3 mesh": {"eV": 4.03, "difference_eV": 0.0, "difference_%": -0.1}}, "structure": {"about": "In Å, with atoms counted from 0.", "cell": [[11.067, 0.0, 0.0], [0.0, 11.067, 0.0], [0.0, 0.0, 26.7]], "symbols": ["Si", "Si", "Ge", "Si", "Ge", "Si", "Ge", "Ge", "Ge", "Si", "Ge", "Si", "Si", "Si", "Ge", "Ge", "H", "H", "H", "H", "H", "H", "H", "H", "H", "H", "H", "H", "H", "H", "H", "H", "Si", "Ge", "Ge", "Si", "Ge", "Si", "Si", "Ge", "Si", "Ge", "Si", "Ge", "Si", "Ge", "Ge", "Si", "Ge", "Si", "Si", "Ge", "Si", "Ge", "Ge", "Si", "Ge", "Si", "Ge", "Ge", "Ge", "Si", "Si", "Ge", "Ge", "Ge", "H", "H", "H", "H", "Cl", "Cl", "H", "H", "Cl", "Si", "Si", "Si", "Ge", "Si", "Si", "H", "H", "H", "H", "H", "H", "Cl"], "positions": [[8.3, 5.533, 2.959], [0.0, 8.3, 2.959], [8.3, 0.0, 2.959], [0.0, 2.767, 2.959], [2.767, 5.533, 2.959], [5.533, 8.3, 2.959], [2.767, 0.0, 2.959], [5.533, 2.767, 2.959], [9.683, 4.15, 4.343], [1.383, 6.917, 4.343], [9.683, 9.683, 4.343], [1.383, 1.383, 4.343], [4.15, 4.15, 4.343], [6.917, 6.917, 4.343], [4.15, 9.683, 4.343], [6.917, 1.383, 4.343], [7.483, 4.721, 2.046], [9.133, 6.326, 2.044], [0.831, 9.102, 2.049], [10.237, 7.505, 2.044], [7.467, 10.225, 2.018], [9.121, 0.841, 2.006], [10.257, 1.954, 2.036], [0.807, 3.582, 2.037], [3.584, 6.371, 2.0], [1.93, 4.685, 2.029], [6.342, 9.119, 2.042], [4.724, 7.488, 2.036], [1.928, 10.234, 2.017], [3.598, 0.842, 2.015], [6.372, 3.599, 2.017], [4.704, 1.916, 2.021], [0.039, 5.514, 5.704], [2.724, 8.301, 5.743], [11.088, 0.024, 5.752], [2.747, 2.798, 5.676], [5.559, 5.508, 5.72], [8.253, 8.288, 5.686], [5.541, 11.066, 5.718], [8.316, 2.767, 5.794], [1.373, 4.119, 7.088], [4.155, 6.909, 7.132], [1.382, 9.7, 7.132], [4.148, 1.41, 7.054], [6.941, 4.175, 7.149], [9.628, 6.868, 7.023], [6.899, 9.671, 7.131], [9.732, 1.403, 7.151], [2.724, 5.514, 8.526], [5.492, 8.291, 8.535], [2.782, 11.082, 8.421], [5.554, 2.803, 8.514], [8.266, 5.556, 8.503], [10.983, 8.292, 8.422], [8.375, 11.074, 8.527], [0.049, 2.742, 8.495], [4.158, 4.175, 9.97], [4.04, 9.664, 9.806], [7.004, 1.448, 9.917], [9.718, 4.184, 9.84], [1.315, 6.982, 9.898], [1.405, 1.3, 9.838], [2.503, 2.919, 13.484], [8.516, 2.698, 11.303], [2.229, 8.855, 11.132], [3.025, 2.41, 11.217], [4.881, 10.447, 10.738], [4.131, 1.345, 11.417], [6.175, 0.584, 10.874], [12.298, 4.352, 11.52], [3.642, 1.703, 14.672], [2.983, 4.853, 13.951], [9.526, 1.694, 11.89], [2.629, 8.498, 12.576], [0.55, 2.61, 13.993], [6.893, 6.93, 9.85], [9.735, 9.666, 9.902], [5.45, 5.726, 11.249], [8.109, 8.494, 11.198], [11.263, 5.364, 11.187], [0.482, 10.581, 11.082], [8.67, 7.857, 12.47], [7.076, 9.551, 11.639], [4.512, 6.723, 11.833], [6.165, 5.053, 12.362], [7.833, 3.433, 12.464], [0.152, 10.955, 12.483], [10.525, 5.986, 13.005]], "held_atoms": [0, 1, 2, 3, 4, 5, 6, 7, 8, 9, 10, 11, 12, 13, 14, 15, 16, 17, 18, 19, 20, 21, 22, 23, 24, 25, 26, 27, 28, 29, 30, 31], "kicked_atoms": [79, 69, 87], "direction_of_the_kick": [0, 0, 1], "moves_of_over_0.2_Å_by_the_end_of_the_trial_at_5.953_eV": {"Ge 43": [0.01, -0.07, 0.2], "Si 49": [-0.11, 0.03, 0.2], "Si 50": [-0.05, -0.1, 0.18], "Ge 51": [0.03, 0.02, 0.2], "Si 57": [-0.3, -0.23, 0.27], "Ge 58": [0.32, 0.34, 0.19], "Ge 59": [0.25, 0.34, -0.22], "Ge 60": [-0.49, -0.42, 0.02], "Si 62": [0.25, -0.27, 0.22], "Ge 63": [0.43, 0.47, 0.09], "Ge 64": [-0.4, -0.41, 0.18], "Ge 65": [0.06, -0.13, 0.14], "H 66": [-0.45, -0.31, 0.45], "H 68": [0.39, 0.37, 0.31], "H 69": [-3.21, 3.12, 4.95], "Cl 70": [0.44, -0.35, -0.07], "Cl 71": [0.35, -0.34, 0.45], "H 72": [0.39, 0.46, 0.15], "H 73": [-0.32, -0.33, 0.18], "Cl 74": [0.38, -0.54, 0.53], "Ge 78": [0.16, -0.25, 0.1], "Si 79": [-0.9, 2.17, 4.43], "Si 80": [-0.12, -0.11, 0.13], "H 81": [0.64, -0.46, -0.4], "H 82": [0.39, -0.5, 0.69], "H 85": [0.36, 0.45, 0.06], "H 86": [-0.19, -0.11, 0.11], "Cl 87": [0.62, -0.21, 2.97]}}, "run_times": ["r²SCAN relaxation in VASP (88 atoms): 449 s on 32 vCPUs (Intel Xeon).", "single point in VASP (r²SCAN), 5 runs (85 to 88 atoms): 150 to 602 s each on 32 vCPUs (AMD EPYC, Intel Xeon).", "single points of a free atom or molecule in VASP, in several spin states (r²SCAN), 2 runs (3 atoms): 42 to 48 s each on 16 vCPUs (AMD EPYC, Intel Xeon).", "a leg of a r²SCAN trajectory in VASP, 7 runs (88 atoms): 2,203 to 4,562 s each on 32 vCPUs (AMD EPYC, Intel Xeon).", "single points in VASP (r²SCAN, r²SCAN+rVV10, PBEsol, RPBE), 2 runs (85 to 88 atoms): 475 to 621 s each on 32 vCPUs (AMD EPYC, Intel Xeon).", "single points of a free atom or molecule in VASP, in several spin states (r²SCAN, r²SCAN+rVV10, PBEsol, RPBE) (3 atoms): 47 s on 16 vCPUs (AMD EPYC).", "r²SCAN single point in VASP, with Bader's charges by critic2 (88 atoms): 169 s on 32 vCPUs (AMD EPYC).", "single points in VASP (r²SCAN, HSE06), 2 runs (85 to 88 atoms): 1,438 to 3,207 s each on 32 vCPUs (AMD EPYC).", "single points of a free atom or molecule in VASP, in several spin states (r²SCAN, HSE06) (3 atoms): 51 s on 16 vCPUs (AMD EPYC)."]}